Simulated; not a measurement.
{"formula": "RbIn5S8", "space_group": "C2/m", "property": "point defect", "of": {"defect": "In on Rb's site"}, "method": {"name": "HSE06 supercell at one k-point, with the atoms held where r²SCAN left them after a search in PBEsol, and corrected for its size", "program": "VASP 6.6.1, with our DFT code for the band gap and the permittivities, and pydefect 0.10.1 for the correction"}, "notes": ["Charges from +2 to 0 were calculated, in a supercell of 56 atoms whose images lie 11.2 Å apart. There, at one mean-value k-point, away from Γ, VASP relaxed 13 defect structures with PBEsol, and then, with r²SCAN, the best at each charge that the defect held. A relaxation stops, often at its first step in the second functional, once it is predicted to gain under 4 meV more in the first or 8 meV in the second, and that gain is counted. One that runs out of steps may have up to 50 meV left. The size correction (after Kumagai and Oba) uses a static permittivity of 16 to 29 by axis.", "The remaining notes are on the crystal's structure and ground state.", "The gap in r²SCAN is typically 20 to 30% too narrow, by our tests."], "caution": "Some of these results are doubtful; see the notes after them.", "values": {"host_band_gap_eV": 2.33, "stable_charges": [2, 0], "further_charges_may_be_stable": true, "transition_levels": [{"charges": "+2/0", "above_valence_band_eV": 1.44, "below_conduction_band_eV": 0.89}]}, "structure": {"cell": {"a": 19.122, "b": 3.883, "c": 9.346, "beta": 103.11}, "sites": [["Rb", "2a", 0, 0, 0], ["In", "2d", 0, 0.5, 0.5], ["In", "4i", 0.1484, 0, 0.4224], ["In", "4i", 0.2111, 0, 0.8389], ["S", "4i", 0.0837, 0, 0.6313], ["S", "4i", 0.2634, 0, 0.3469], ["S", "4i", 0.3345, 0, 0.0209], ["S", "4i", 0.4264, 0, 0.705]], "relaxed_in": "r²SCAN", "starting_structure": "a calculated one from the Materials Project"}, "ground_state": {"method": "r²SCAN", "program": "our DFT code", "energy_above_hull_meV_per_atom": 0, "magnetic_order": "none"}, "notes_on_the_results": {"notes": ["VASP then ran HSE06 on three of the defect's structures and on the perfect cell, with the atoms held. Those are the states that were stable in r²SCAN or might become so, and the hybrid hasn't tested any other charge. The valence-band top is the perfect cell's highest level, moved by r²SCAN's step from its k-point to the true top, and the gap of 2.3 eV is HSE06's by our DFT code.", "As the Fermi level rises through the gap, the defect's charge goes from +2 to 0. (+2/0) lies 1.44 eV above the valence-band top and 0.89 eV below the conduction-band bottom. It takes more than one electron at once (negative U), and there the charge +1 lies 0.42 eV higher. No negative state was found to be stable in the gap.", "Counting from the valence-band top, the study from r²SCAN's energies, in the same gap, has (+2/0) at 1.41 eV.", "At a charge of +2, it has 5 S at 2.53 to 2.65 Å, where Rb had 10 S at 3.40 to 4.12 Å and 2 Rb at 3.88 Å (of which 2 Rb are now 4.52 to 4.55 Å away and 6 S are now 4.66 to 5.86 Å away), and lies 2.5 Å off the site. At a charge of 0, it has 5 S at 2.93 to 3.46 Å and 1 Rb at 4.03 Å, where Rb had 10 S at 3.40 to 4.12 Å and 2 Rb at 3.88 Å (of which 1 Rb is now 4.11 Å away and 5 S are now 3.66 to 5.14 Å away), and lies 1.1 Å off the site.", "No run was made at a negative charge, since the search stops where PBEsol shows no level of the defect's own for more electrons, so such a state isn't ruled out.", "At a charge of +2 it has moved so far that it is really an interstitial beside a vacancy. Only the nearest neighbours are listed, so longer bonds may be left out."], "on_the_method": {"known_error": "This sort of defect wasn't checked systematically, but donors' levels deeper than 0.1 eV were 0.3 eV from measured ones on average, and anion vacancies' 0.5 eV."}}, "run_times": {"this_property": ["Our DFT code, r²SCAN single point (14 atoms, 24 k-points): 11 s on 4 vCPUs (Intel Xeon).", "Our DFT code, HSE06 single point with band energies (14 atoms, 36 k-points, bands at 3 k-points): 2.3 min on 16 vCPUs (Intel Xeon).", "Our DFT code, r²SCAN single point with band energies (14 atoms, 60 k-points, bands at 4 k-points): 16 s on 4 vCPUs (Intel Xeon).", "Our DFT code, r²SCAN DFPT Γ-point phonons, permittivity and Born charges with their ground state (14 atoms, 60 k-points, further k-points of its own for the field's response): 54 s on 16 vCPUs (AMD EPYC).", "Our DFT code, r²SCAN DFPT Γ-point phonons with their ground state (14 atoms, 192 k-points): 65 s on 16 vCPUs (AMD EPYC).", "pydefect, finite-size charge corrections, 11 runs: 2 s each on 4 vCPUs, summing to 22 s.", "Its runs, timed or not, include those on the perfect crystal, and the semilocal search for the defect's structures."]}}